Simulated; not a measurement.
{"formula": "RuAl", "space_group": "Pm-3m", "property": "Raman spectrum", "method": {"name": "harmonic modes at Γ, from force constants by perturbation theory in r²SCAN", "program": "The DFT code, with our own scripts for the modes and their symmetries", "known_error": "In our tests on 8 metals, half of 23 measured Raman lines were met within 2.1%, but three were 13 to 15% off."}, "notes": ["The k-points can move a metal's low modes far: in our tests a denser mesh raised one by half in one metal, and made a large imaginary one real in another."], "structure": {"cell": {"a": 2.982}, "sites": [["Ru", "1a", 0, 0, 0], ["Al", "1b", 0.5, 0.5, 0.5]], "relaxed_in": "r²SCAN", "starting_structure": "a measured one from the Crystallography Open Database"}, "values": {"lines_allowed_by_symmetry": 0, "strongest_line_cm-1": null, "strongest_line_percent_of_area": null, "strongest_line_efficiency_1e-9_per_cm_per_sr": 0, "total_efficiency_1e-9_per_cm_per_sr": 0, "lines": [], "optical_modes_by_where_symmetry_allows_them": {"infrared": "T1u"}}, "ground_state": {"method": "r²SCAN", "program": "dft", "energy_above_hull_meV_per_atom": 0, "magnetic_order": "none"}, "notes_on_the_results": {"notes": ["There is no first-order Raman line. Weaker scattering by pairs of phonons isn't calculated.", "A separate calculation of its harmonic spectrum, by frozen waves, found no imaginary mode at its own wavevectors."]}, "run_times": {"this_property": ["r²SCAN DFPT Γ-point phonons with their ground state (2 atoms, 8,788 k-points): 14 s on 16 vCPUs (Intel Xeon)."]}}